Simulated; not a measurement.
{"subject": "In₂O₃ with Zr on 3.12% of the In sites (9.5×10²⁰ cm⁻³)", "series": ["Dopants on 3.12% of the In sites of In₂O₃ (9.5×10²⁰ cm⁻³)", "Zr on In in In₂O₃"], "host": {"name": "In₂O₃", "space_group": "Ia-3", "conventional_vectors_ang": {"a": [0.0, 0.0, -10.157], "b": [0.0, 10.157, 0.0], "c": [10.157, 0.0, 0.0]}, "about": "Its lattice was relaxed beforehand in our DFT code, with r²SCAN.", "conduction_edge_at": "Γ", "valence_edge_at": "0.19 of the way from Γ to H"}, "cell": {"about": "One neutral dopant in a periodic cell with the undoped lattice, so the dopants form an ordered array, all of them substitutional, with no pairs, clusters or compensating defects. It doesn't show whether so much can be dissolved, or how much of it would be active in a real sample. In particular, one neutral dopant can't form a negative DX centre by taking another's electron.", "formula": "In31O48Zr", "nearest_dopants_apart_ang": 10.2, "vectors_ang": [[10.157, 0.0, 0.0], [0.0, 10.157, 0.0], [0.0, 0.0, 10.157]]}, "structure": {"method": "r²SCAN in VASP 6.6.1 (our patched build), on a k-mesh of 3×3×3, through Γ, with our own optimiser. PBEsol first relaxed 12 starts with no symmetry in a cell of 80 atoms: the dopant on each of the 2 distinct sites, and on the best one or two, with its neighbours moved out or in, with a bond broken in either of two ways, and shaken. r²SCAN then relaxed the lowest few there, each with the symmetry that it nearly had, and the best once more with no symmetry and a bond stretched. A form with less symmetry is taken only if it's lower by about 0.03 eV. In r²SCAN, a dopant whose valence differs from the replaced atom's began with a moment, and unless one is given lost it, or was lower without it. A hybrid's own relaxation, which wasn't run, might trap a carrier that this leaves free.", "site": "In 24d, beside 6 O", "point_group": "2", "keeps_the_site's_symmetry": true, "dopant's_move_ang": 0.01, "bonds_ang": ["O 2.069", "O 2.069", "O 2.095", "O 2.095", "O 2.199", "O 2.199"], "the_replaced_atom's_bonds_ang": ["O 2.135", "O 2.135", "O 2.205", "O 2.205", "O 2.228", "O 2.228"], "atoms_near_the_dopant_ang": ["Zr 0.000 0.000 0.000", "O -1.513 -0.920 -1.070", "O -1.513 0.920 1.070", "O 0.714 -1.277 1.500", "O 0.714 1.277 -1.500", "O 1.199 -1.418 -1.179", "O 1.199 1.418 1.179", "In 2.217 0.012 2.550", "In 2.217 -0.012 -2.550", "In 2.221 -2.557 0.329", "In 2.221 2.557 -0.329", "In -0.339 -2.216 -2.566", "In -0.339 2.216 2.566", "O 3.517 0.969 -1.111", "O 3.517 -0.969 1.111", "In -2.890 0.002 -2.551", "In -2.890 -0.002 2.551", "In -0.345 -2.883 2.540", "In -0.345 2.883 -2.540", "In -2.892 -2.551 -0.334", "In -2.892 2.550 0.334", "O -1.445 -1.338 3.508", "O -1.445 1.338 -3.508", "O 0.866 -0.970 -3.952", "O 0.866 0.970 3.952"], "other_forms": [{"energy_over_it_eV": 0.21, "site": "In 8b, beside 6 O", "point_group": "-3", "keeps_the_site's_symmetry": true, "dopant's_move_ang": 0.0, "bonds_ang": ["O 2.116", "O 2.116", "O 2.116", "O 2.116", "O 2.116", "O 2.116"]}], "notes": ["Another site or form lies close, and the other methods might prefer it."]}, "lattice_strain": {"method": "r²SCAN in VASP 6.6.1 (our patched build): the doped cell's stress, less the undoped cell's and corrected for the plane waves' cutoff and the forces left on its atoms, over the host's stiffness. This is the strain that would free the cell, to first order, averaged over the dopant's orientations. It includes the free carriers' own effect. The bands below are at the undoped lattice, and the gap's further change is the undoped host's under this strain, in r²SCAN.", "known_error": "Against measured lattices, for 17 dopants in Si, Ge, diamond, GaAs, GaSb and two oxides, the median error in the strain over the dopants' density was 0.25 Å³, or 9%, with every sign right, which passed our check. In those oxides, Nb's in SrTiO₃ was 1% too large, and Sn's in In₂O₃ 37% too small. It has no layered host.", "mean_linear_strain_percent": 0.147, "linear_strain_over_the_dopants'_density_ang3": 1.54, "gap's_further_change_eV": -0.025}, "bands": {"method": "Each method is a self-consistent run in VASP 6.6.1 (our patched build) on the structure above, with a Gaussian smearing of 0.08 eV and no spin–orbit coupling. Our own script unfolds its orbitals by projecting them on the host's Bloch states. A doped cell's band edge is where most of the weight of the host's edge state has gone, so the dopant's own states may lie in the gap beyond it. Where the dopant splits degenerate states, an edge or valley is the mean of those that fold onto one k-point of the cell. Changes are from the same cell with no dopant, and an edge's own shift is against the mean potential at the cores of the host's atoms beyond the dopant's neighbours. A share on an atom is that of the weight within all the atoms' spheres. Carriers count as free where over half of their orbital (or 35%, if that gives a whole number of them) lies on the host's few states nearest the edge, or nearly all on its nearest dozen, and the edge itself holds some. Two filled orbitals that share one such state evenly count as one. The plane waves reach 430 eV, with the PAW files In_d_GW, O_GW and Zr_sv. The undoped host's Fermi surface for that many carriers comes from fine k-meshes of its primitive cell, in the same method, at 0 K, and gives the rigid bands' values. The unfolded band's shift and slope at one pair of k-points then give the values with the dopant, and those with the same carriers in a uniform background in its place. Those points lie away from the array's Bragg planes, on HSE06's surface for the nearest of 0.5, 1, 2 or 3 carriers in the cell. An ordered array also slows an orbital just by mixing in the host's states that it folds nearby, as a random alloy wouldn't. So the slope is divided by that which the same mixture of up to 14 of the nearest would have in the rigid bands. The Fermi level and the edges keep the array's repulsion between those states, except among nearly level ones, whose mean is taken. The optical mass is ne²/ε₀ωp², with ωp unscreened, so a measured plasma edge lies lower by about √ε∞. It has no enhancement by phonons. None of these functionals has the carriers' dynamical screening, which narrows a real doped crystal's gap, and only the hybrid has part of their exchange. The absorption edge is the lowest vertical transition that the carriers don't block, whether or not it's allowed, with no excitons or band tails. The band that holds no carriers is taken to shift as its edge does. The array folds host states near the conduction edge onto each other, and the dopant's self-consistent potential mixes them. The scattering potential is the root-mean-square matrix element between those that first become nearly level, about 1.21 eV from the edge and 0.62 Å⁻¹ apart, times the cell's volume. Where a second band is nearly level at the same wavevector, the mean includes the element with it too, which may be zero by symmetry. In the Born approximation the rate of scattering between them goes as its square. It isn't a mobility, and says nothing of scattering between other states. It's left out where the dopant mixes them strongly with further levels. Levels are from the doped cell's valence edge, and their ranges are over the k-points that were run. The dopant's own are the states with over a quarter of their weight on it, within the energies that were looked at.", "known_error": "The masses missed our check against measured plasma energies: for 10 pairs of host and dopant, HSE06's median error was 32%, and the meta-GGAs' 19 to 34%. In HSE06, Mo in In₂O₃ got no mass, and counts as a miss. P in Ge was within 1%, Sn in In₂O₃ about 10% too light, C in GaAs 45% too heavy, and Nb in SrTiO₃ 65% too light. Two labs' masses for Al in ZnO themselves differ by a factor of 1.8. The rise of the absorption edge, or of the Fermi level over the valence edge, missed our check: for 10 donors in oxides and GaN, HSE06's was always above the measured one, by a median of 0.24 eV, or 82%, and the meta-GGAs' by 0.23 to 0.29 eV. It had the right order in 39 of the 41 pairs of one lab's samples that differ by over 0.05 eV. The gap's narrowing by carriers missed our check: for Si in β-Ga₂O₃ and Zn in GaAs, HSE06 gave only about 12% of that inferred from measurements, and the meta-GGAs about 5%. In our tests on F in ZnO and Al in Si, a cutoff of 620 eV with finer grids moved the meta-GGAs' change of gap, Fermi level and mass by at most 1%. For Al in 54 atoms of Si, a finer k-mesh moved HSE06's by 3%, 1% and under 1%. The array's shape matters. For 147 dopants in two shapes of cell, scaled to one concentration, r²SCAN's change of gap differed by a median of 0.012 eV (28% of it), and for one in ten by over 0.04 eV, or more than its own size. Between two shapes of cell, for 120 donors and acceptors in r²SCAN, the dopant's effect on the Fermi level differed by a median of 0.006 eV (2% of its depth), and for one in ten by over 0.04 eV (9%). Its effect on the mass differed by under 4% of the mass for nine in ten. ", "HSE06, a screened hybrid": {"k_mesh": "2×2×2, shifted off Γ", "spin": "It was run without spin.", "outcome": "Each dopant gives 1 free electron to the host's conduction band, or 9.5×10²⁰ cm⁻³.", "undoped_gap_eV": 2.587, "gap_change_eV": 0.013, "conduction_edge": {"shift_eV": -0.04, "weight_kept_percent": 98, "on_the_dopant_percent": 0.5}, "valence_edge": {"shift_eV": -0.053, "weight_kept_percent": 95, "on_the_dopant_percent": 0.0}, "free_electrons": {"with_the_dopant": {"fermi_level_above_the_conduction_edge_eV": 1.183, "fermi_level_above_the_valence_edge_eV": 3.783, "absorption_edge's_rise_eV": 1.207, "optical_mass_in_electron_masses": 0.377, "unscreened_plasma_energy_eV": 1.87}, "undoped_in_a_uniform_background": {"gap_change_eV": -0.108, "fermi_level_above_the_conduction_edge_eV": 1.23, "absorption_edge's_rise_eV": 1.133, "optical_mass_in_electron_masses": 0.367, "unscreened_plasma_energy_eV": 1.89}, "undoped_with_rigid_bands": {"fermi_level_above_the_conduction_edge_eV": 1.201, "absorption_edge's_rise_eV": 1.211, "optical_mass_in_electron_masses": 0.374, "unscreened_plasma_energy_eV": 1.88, "states_at_the_fermi_level_per_eV_cm3": 1.5e+21}}, "band_at_the_fermi_surface": {"slope_over_the_undoped_band's": 0.99, "with_only_the_seven_nearest_put_down_to_the_array": 0.99, "with_the_array's_own_slowing": 0.99, "weight_kept_percent": 98, "on_the_dopant_percent": 0.4, "on_the_replaced_atom_when_undoped_percent": 1.6}, "scattering_potential_for_electrons_eV_ang3": 43.0}, "r²SCAN, a meta-GGA": {"k_mesh": "3×3×3, through Γ", "spin": "It was run without spin.", "outcome": "Each dopant gives 1 free electron to the host's conduction band, or 9.5×10²⁰ cm⁻³.", "undoped_gap_eV": 1.647, "gap_change_eV": 0.1, "conduction_edge": {"shift_eV": 0.048, "weight_kept_percent": 97, "on_the_dopant_percent": 0.5}, "valence_edge": {"shift_eV": -0.052, "weight_kept_percent": 95, "on_the_dopant_percent": 0.1}, "free_electrons": {"with_the_dopant": {"fermi_level_above_the_conduction_edge_eV": 1.162, "fermi_level_above_the_valence_edge_eV": 2.909, "absorption_edge's_rise_eV": 1.274, "optical_mass_in_electron_masses": 0.399, "unscreened_plasma_energy_eV": 1.82}, "undoped_in_a_uniform_background": {"gap_change_eV": -0.02, "fermi_level_above_the_conduction_edge_eV": 1.212, "absorption_edge's_rise_eV": 1.204, "optical_mass_in_electron_masses": 0.388, "unscreened_plasma_energy_eV": 1.84}, "undoped_with_rigid_bands": {"fermi_level_above_the_conduction_edge_eV": 1.207, "absorption_edge's_rise_eV": 1.219, "optical_mass_in_electron_masses": 0.389, "unscreened_plasma_energy_eV": 1.84, "states_at_the_fermi_level_per_eV_cm3": 1.6e+21}, "rigid_bands'_change_with_spin_orbit_coupling": {"fermi_level's_depth_eV": -0.001, "optical_mass_percent": 0}}, "band_at_the_fermi_surface": {"slope_over_the_undoped_band's": 0.97, "with_only_the_seven_nearest_put_down_to_the_array": 0.97, "with_the_array's_own_slowing": 0.97, "weight_kept_percent": 98, "on_the_dopant_percent": 0.4, "on_the_replaced_atom_when_undoped_percent": 1.7}, "scattering_potential_for_electrons_eV_ang3": 40.0, "dopant's_own_levels": [{"shell": "d", "lies": "in the conduction band", "mean_eV": 5.19, "range_eV": [4.63, 5.63], "filled_percent": 0, "on_the_dopant_percent": 45}], "energies_looked_at_eV": [-1.1, 5.2]}, "TASK, a meta-GGA made for band gaps": {"k_mesh": "3×3×3, through Γ", "spin": "It was run without spin.", "outcome": "Each dopant gives 1 free electron to the host's conduction band, or 9.5×10²⁰ cm⁻³.", "undoped_gap_eV": 2.672, "gap_change_eV": 0.069, "conduction_edge": {"shift_eV": 0.013, "weight_kept_percent": 98, "on_the_dopant_percent": 0.5}, "valence_edge": {"shift_eV": -0.056, "weight_kept_percent": 94, "on_the_dopant_percent": 0.0}, "free_electrons": {"with_the_dopant": {"fermi_level_above_the_conduction_edge_eV": 1.076, "fermi_level_above_the_valence_edge_eV": 3.817, "absorption_edge's_rise_eV": 1.159, "optical_mass_in_electron_masses": 0.405, "unscreened_plasma_energy_eV": 1.8}, "undoped_in_a_uniform_background": {"gap_change_eV": -0.053, "fermi_level_above_the_conduction_edge_eV": 1.119, "absorption_edge's_rise_eV": 1.081, "optical_mass_in_electron_masses": 0.394, "unscreened_plasma_energy_eV": 1.83}, "undoped_with_rigid_bands": {"fermi_level_above_the_conduction_edge_eV": 1.11, "absorption_edge's_rise_eV": 1.124, "optical_mass_in_electron_masses": 0.396, "unscreened_plasma_energy_eV": 1.82, "states_at_the_fermi_level_per_eV_cm3": 1.6e+21}}, "band_at_the_fermi_surface": {"slope_over_the_undoped_band's": 0.98, "with_only_the_seven_nearest_put_down_to_the_array": 0.98, "with_the_array's_own_slowing": 0.97, "weight_kept_percent": 98, "on_the_dopant_percent": 0.4, "on_the_replaced_atom_when_undoped_percent": 1.7}, "scattering_potential_for_electrons_eV_ang3": 46.0, "dopant's_own_levels": [{"shell": "d", "lies": "in the conduction band", "mean_eV": 5.92, "range_eV": [5.31, 6.47], "filled_percent": 0, "on_the_dopant_percent": 46}], "energies_looked_at_eV": [-1.2, 6.2]}, "LAK, a meta-GGA made for gaps and bonding": {"k_mesh": "3×3×3, through Γ", "spin": "It was run without spin.", "outcome": "Each dopant gives 1 free electron to the host's conduction band, or 9.5×10²⁰ cm⁻³.", "undoped_gap_eV": 1.913, "gap_change_eV": 0.107, "conduction_edge": {"shift_eV": 0.055, "weight_kept_percent": 98, "on_the_dopant_percent": 0.5}, "valence_edge": {"shift_eV": -0.051, "weight_kept_percent": 94, "on_the_dopant_percent": 0.1}, "free_electrons": {"with_the_dopant": {"fermi_level_above_the_conduction_edge_eV": 1.127, "fermi_level_above_the_valence_edge_eV": 3.147, "absorption_edge's_rise_eV": 1.244, "optical_mass_in_electron_masses": 0.402, "unscreened_plasma_energy_eV": 1.81}, "undoped_in_a_uniform_background": {"gap_change_eV": -0.006, "fermi_level_above_the_conduction_edge_eV": 1.174, "absorption_edge's_rise_eV": 1.178, "optical_mass_in_electron_masses": 0.391, "unscreened_plasma_energy_eV": 1.83}, "undoped_with_rigid_bands": {"fermi_level_above_the_conduction_edge_eV": 1.172, "absorption_edge's_rise_eV": 1.182, "optical_mass_in_electron_masses": 0.392, "unscreened_plasma_energy_eV": 1.83, "states_at_the_fermi_level_per_eV_cm3": 1.6e+21}}, "band_at_the_fermi_surface": {"slope_over_the_undoped_band's": 0.97, "with_only_the_seven_nearest_put_down_to_the_array": 0.97, "with_the_array's_own_slowing": 0.97, "weight_kept_percent": 98, "on_the_dopant_percent": 0.4, "on_the_replaced_atom_when_undoped_percent": 1.7}, "scattering_potential_for_electrons_eV_ang3": 40.0, "dopant's_own_levels": [{"shell": "d", "lies": "in the conduction band", "mean_eV": 5.35, "range_eV": [4.84, 5.79], "filled_percent": 0, "on_the_dopant_percent": 47}], "energies_looked_at_eV": [-1.1, 5.5]}, "agreement": "The methods agree on the number of free carriers. At the undoped lattice the gap widens in HSE06, r²SCAN, TASK and LAK. Against the rigid bands', the optical mass changes by no more than 8% in HSE06, r²SCAN, TASK and LAK."}, "run_times": ["PBEsol relaxation of a doped cell in VASP, 12 runs (80 atoms): 398 to 792 s each on 16 vCPUs (AMD EPYC, Intel Xeon).", "r²SCAN relaxation of a doped cell in VASP, 6 runs (80 atoms): 2,385 to 6,334 s each on 32 vCPUs (AMD EPYC, Intel Xeon).", "r²SCAN bands of the doped cell in VASP (80 atoms): 1,920 s on 32 vCPUs (AMD EPYC).", "r²SCAN bands of the undoped cell in VASP (80 atoms): 659 s on 32 vCPUs (AMD EPYC).", "r²SCAN bands of the undoped cell with carriers in a uniform background in VASP (80 atoms): 745 s on 32 vCPUs (AMD EPYC).", "TASK bands of the doped cell in VASP (80 atoms): 7,219 s on 32 vCPUs (Intel Xeon).", "the undoped cell's bands in VASP, with no result: 1,878 s on 32 vCPUs (Intel Xeon).", "TASK bands of the undoped cell in VASP (80 atoms): 966 s on 32 vCPUs (AMD EPYC).", "TASK bands of the undoped cell with carriers in a uniform background in VASP (80 atoms): 1,816 s on 32 vCPUs (AMD EPYC).", "LAK bands of the doped cell in VASP (80 atoms): 1,344 s on 32 vCPUs (AMD EPYC).", "LAK bands of the undoped cell in VASP (80 atoms): 661 s on 32 vCPUs (Intel Xeon).", "LAK bands of the undoped cell with carriers in a uniform background in VASP (80 atoms): 913 s on 32 vCPUs (AMD EPYC).", "HSE06 bands of the doped cell in VASP (80 atoms): 10,712 s on 32 vCPUs (AMD EPYC).", "HSE06 bands of the undoped cell in VASP (80 atoms): 4,072 s on 32 vCPUs (AMD EPYC).", "HSE06 bands of the undoped cell with carriers in a uniform background in VASP (80 atoms): 5,181 s on 32 vCPUs (Intel Xeon).", "r²SCAN stress of the doped cell in VASP (80 atoms): 1,803 s on 32 vCPUs (AMD EPYC).", "r²SCAN stress of the undoped cell in VASP (80 atoms): 1,470 s on 16 vCPUs (AMD EPYC)."]}